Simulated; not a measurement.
{"formula": "Zr4Sb3", "space_group": "I-43d", "property": "Bader charges", "method": {"name": "r²SCAN, with Bader's analysis of the density", "program": "our DFT code", "known_error": "In our tests on over 100 crystals, our DFT code's and VASP's mean charges of an element differed by 0.01 e in the median, and by about 0.3 e at most, in perchlorates, where our DFT code's match a calculation with all the electrons."}, "notes": ["A Bader charge is not an oxidation state: in a salt it's usually smaller, and in an alloy it also counts how the atoms share the space.", "Our own script averages the atoms' charges, and gives any maximum of the density on a bond between two like atoms of a non-metal or metalloid to those atoms.", "Electrons between the atoms, as in an electride, count as an atom's unless the density has a maximum there.", "The values leave out spin–orbit coupling."], "structure": {"cell": {"a": 8.64}, "sites": [["Zr", "16c", 0.0777, 0.0777, 0.0777], ["Sb", "12a", 0.375, 0, 0.25]], "relaxed_in": "r²SCAN", "starting_structure": "a calculated one, made by putting other elements into a structure from the Materials Project or the Crystallography Open Database and relaxing it with the learned potential PET-OMat"}, "values": {"mean_charges_e": {"Zr": 1.18, "Sb": -1.57}, "mean_basin_volumes_Å3": {"Zr": 17.2, "Sb": 30.9}}, "ground_state": {"method": "r²SCAN", "program": "our DFT code", "energy_above_hull_meV_per_atom": 41, "magnetic_order": "none"}, "run_times": {"this_property": ["Our DFT code, r²SCAN single point with Bader charges (14 atoms, 7×7×7 k-mesh): 53 s on 4 vCPUs (Intel Xeon)."]}}